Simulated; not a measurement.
{"formula": "NaTl3U2Te6", "space_group": "C2/m", "property": "magnetic ground state among collinear orders", "method": {"name": "r²SCAN+rVV10", "program": "dft", "known_error": "On compounds of Ce, Yb and the actinides in our tests, it told rightly whether a magnet has a net moment or is an antiferromagnet in 29 of 41, and gave moments to 30 of 43 that have no magnetic order. Its competing phases and elements may have used any of our builds. Put on one zero, their energies agreed within 0.13 meV per atom in nine of ten, but about one magnetic run in fifty ended in another state."}, "notes": ["The moments are spins alone, and a site's is that within a sphere whose radius is about 0.4 of its atom's shortest bond.", "A label such as Te1 counts that element's sites, in the structure's order.", "The values with spin–orbit coupling rest on a further run, with no atom moved and the spins started along c. All the others leave it out. A small change in an actinide's spin doesn't show that the coupling matters little.", "The polarisation is averaged over about 0.1 eV.", "A partly filled 5f shell has several states in r²SCAN, and a calculation can end in one that is up to 0.1 eV per atom above the lowest, with another gap and another ranking of the magnetic orders. In our tests, r²SCAN's volumes for metals with moments on uranium ran from 4% too small to 7% too large.", "The moments on uranium are the spins alone, without the orbital moment, which opposes the spin and is usually as large or larger. The real moments on uranium, and their order, may be quite different, and in many such metals they vanish.", "r²SCAN+rVV10 can give a metal moments that are too large, or that the real one lacks, and can choose the wrong order."], "caution": "Some of these results are doubtful; see the notes after them.", "values": {"magnetic_order": "ferromagnetic", "kind_of_order_is_decided_in_this_method": false, "net_moment_μB_per_formula_unit": 4.0, "magnetisation_T": 0.11, "site_moments_μB": {"U": 2.22, "Te1": -0.1, "Te2": -0.1}, "spin_polarisation_at_fermi_level_percent": 99, "whole_band_gap_of_the_insulating_spin_eV": 1.44, "with_spin_orbit": {"sizes_of_spin_moments_μB": {"U": 2.06}, "net_spin_moment_μB_per_formula_unit": 3.85}, "without_it_on_the_same_k_points": {"sizes_of_spin_moments_μB": {"U": 2.22}, "net_spin_moment_μB_per_formula_unit": 4.0}, "list_of_orders_from_another_structure_or_filling": [{"order": "spins opposed in half of the U–U pairs at 4.41 Å, none at 4.46 Å and none at 8.55 Å", "energy_meV_per_magnetic_atom": -99}, {"order": "spins opposed in none of the U–U pairs at 4.41 Å, all at 4.46 Å and none at 8.55 Å", "energy_meV_per_magnetic_atom": -92}, {"order": "spins opposed in half of the U–U pairs at 4.41 Å, none at 4.46 Å and all at 8.55 Å", "energy_meV_per_magnetic_atom": -48}, {"order": "spins opposed in all of the U–U pairs at 4.41 Å, all at 4.46 Å and none at 8.55 Å", "energy_meV_per_magnetic_atom": -44}, {"order": "parallel spins", "energy_meV_per_magnetic_atom": 0}]}, "structure": {"cell": {"a": 7.741, "b": 13.341, "c": 8.464, "beta": 107.35}, "sites": [["Na", "2a", 0, 0, 0], ["Tl", "2d", 0, 0.5, 0.5], ["Tl", "4h", 0, 0.1587, 0.5], ["U", "4g", 0, 0.3321, 0], ["Te", "4i", 0.2804, 0, 0.7886], ["Te", "8j", 0.2492, 0.3231, 0.7776]], "relaxed_in": "r²SCAN+rVV10", "starting_structure": "a calculated one from the Alexandria database"}, "ground_state": {"method": "r²SCAN+rVV10", "program": "dft", "energy_above_hull_meV_per_atom": 0}, "notes_on_the_results": {"notes": ["By their coarse meshes of k-points, the list's energies can be several meV off.", "The magnetic order is undecided, since an order that lay near or below parallel spins in rougher runs has no final run on this structure. The values are for the lowest that has one.", "This is the lowest state found from 13 collinear starts. The list's distances and energies, per U, are from rougher runs with fewer k-points, on the structure to which parallel spins first relaxed. With the two compared states relaxed and with the full k-points, the best other state lies 6.1 meV per U higher. The gap depends on the magnetic order: on the k-points of the final runs in r²SCAN+rVV10, an order with opposed spins at +6.1 meV per U has a gap of about 0.4 eV, where the given order has none. The list leaves out further states, from −44 up.", "Parallel spins gain 115 meV per U by a distortion that changes the crystal's symmetry, to which an opposed order led. Much of that gain may come from another filling of the f orbitals, and not from the atoms' moves.", "Another order, which lay 48 meV per U below parallel spins in the rougher runs, has no final run on this state's structure. So their lead may be smaller.", "The list is from before parallel spins gained 115 meV per U, so its differences hold much of that gain, and aren't couplings of the spins.", "It is a half-metal, with its gap in the minority spin. DFT can miss strong correlation in the 5f bands of uranium, so the real states at the Fermi level may be quite different.", "The ground state's bands, in r²SCAN+rVV10, touch or overlap only slightly, and that functional can close a real gap."]}}